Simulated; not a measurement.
{"step": "TiF3* → TiF2* + F*", "face": "TiN(100)", "about": "Part of a network of reactions for the thermal atomic layer deposition of TiN on itself. The slab was cut from the crystal at rev-vdW-DF2's lattice (a = 4.230 Å), and is 6.4 Å thick, with its lowest 50% of atoms held and N and Ti outermost. In rev-vdW-DF2 it had the lowest surface energy of 6 endings with the film's own formula, of 6 low-index faces that aren't polar, each in its smallest cell. In rev-vdW-DF2's tests of this slab with Cl, CO and an adatom, a finer k-mesh than the energies' moved an energy of adsorption by up to 0.03 eV (1.4%), a wider cell (where the site was the same) by 0.010 eV (0.5%), and more held layers by 0.12 eV (6.2%), where the percentages are of those energies' mean size. Its low work function can bring the program's warning of density in the vacuum, but 7.5 Å more vacuum moved the energies of NH₃, NH₂ and Br by under 0.001 eV (0.1% of their binding). Vibrations are taken on a rigid slab, so by the reduced mass the stretch of a bond to one of its N, other than H's, can be a quarter or more too low.", "method": "Plane-wave PAW DFT in our DFT code. rev-vdW-DF2 made the structures and vibrations, from starts that learned potentials proposed, and r²SCAN+rVV10, optB88-vdW and RPBE are single points on those structures. optB88-vdW is close kin to rev-vdW-DF2, so their agreement shows little, and RPBE has no dispersion, so it binds large fragments too weakly. A star marks what is adsorbed. Each fragment is alone in its cell on a clean face, where a film that grows is crowded and rough. Energies are electronic, with no zero-point energy unless they say so. The slab is Ti48N48, with its lowest 48 atoms held, in a cell of 1.07 nm² by 22.5 Å, with a dipole correction. Its k-mesh is 2×2 shifted for structures and 3×3 for energies, which are extrapolated from a Gaussian smearing of 0.2 eV. Each energy had a search for lower electronic states. rev-vdW-DF2's also tested for a magnet, and the other methods have spin only where it found one. Wavenumbers are with the slab held still, so by the reduced mass the stretch of a bond to one of its atoms is too low, by up to about half where that atom is much the lighter. Reactants and products are each at their lowest found, and apart, from runs that aren't among those timed here. Atoms count as bonded within 1.22 times the sum of their covalent radii plus 0.1 Å, and hollows of different stacking aren't told apart.", "search": "The learned potential PET-MAD began 18 scans and 40 guesses with the bonds half made, and refined the lowest, which it also tried at 24 other places. Another learned potential climbed from 32 copies of the lowest tops. DFT tried 2 of the lowest paths, and a lower one may exist. Moves between sites and conformers are taken to be faster than the step. One calculator jumped between all these structures, which is the likely cause of any warning on its trajectory's energy.", "known_errors": ["Against 15 barriers of small molecules on Ru, Rh, Ir and NiAl, derived from measurements (three are those of functionals that match molecular beams, one of them RPBE), the mean absolute error was 0.41 eV (46% of the mean size) in rev-vdW-DF2, 0.50 (55%) in r²SCAN+rVV10, 0.35 (39%) in optB88-vdW and 0.16 (18%) in RPBE. On average rev-vdW-DF2 put the 7 from the gas 0.56 eV (77%) too low, the 5 splittings on the surface 0.29 eV (31%) too low and the 3 recombinations 0.28 eV (22%) too high. In rev-vdW-DF2, 29 differences between them of over 0.2 eV (0.87 on average) were 58% off, and 86% had the right sign. So rev-vdW-DF2 missed our pass mark (0.2 eV and 25%, with differences under 50% off and 85% right in sign). RPBE met it. Trends between faces are barely tested. No measured case had a halogen, a precursor or a large ligand, or was on Mo or a silicide.", "In all 26 whole reactions that were checked against tabulated enthalpies (of metal halides, carbonyls and RuO₄), all four methods put the way from the gaseous precursor to the film too far uphill, by a mean 1.6 to 1.9 eV a molecule (47% to 57% of the mean size). Their spread doesn't show this error, and how it's shared among the steps is unknown.", "A random 162 steps were searched again on PET-MAD alone, about three times as hard and from another seed. In rev-vdW-DF2 its top was over 0.1 eV lower (about 14% of a typical barrier) in 24, and that much higher in 11. Only 10 of the lower ones were converged saddles that lead to the products, and those were at most 0.5 eV lower.", "As a test of the program alone, VASP made r²SCAN+rVV10 single points on the same structures for 1099 steps of smaller fragments without spin. Its barriers differed from our DFT code's by a mean 0.004 eV (0.6% of their mean size), and by at most 0.03."], "outcome": "The top is a saddle that was converged on DFT's forces, with a negative curvature along its mode. DFT relaxations from its two sides gave the structures before and after it. Those could stop at 0.05 eV/Å, so either may be a shelf and no true minimum.", "top_above_the_reactants_eV": {"rev-vdW-DF2": 1.39, "r²SCAN+rVV10": 1.35, "optB88-vdW": 1.34, "RPBE": 1.42, "range": "0.08 eV, 6% of their mean size (0.05 eV without RPBE)"}, "reaction_energy_eV": {"rev-vdW-DF2": 0.53, "r²SCAN+rVV10": 0.44, "optB88-vdW": 0.48, "RPBE": 0.45, "range": "0.09 eV, 19% of their mean size (0.09 eV without RPBE)", "signs": "agree"}, "rates": {"about": "By transition-state theory, at kT/h over the highest in free energy of the top and the two sides, with no tunnelling, diffusion or count of equivalent paths. Where two fragments meet, a constant is per site, and is to be multiplied by both coverages. The adsorbate's atoms vibrate harmonically on a rigid slab, with imaginary modes and those under 50 cm⁻¹ raised to that, which understates the entropy of what is loosely bound.", "°C": [200, 300, 400], "forward": {"rev-vdW-DF2_zero_point_change_to_the_top_eV": -0.01, "rev-vdW-DF2_prefactor_over_the_top_at_300_°C_per_s": "3.0e+12", "log10_rate_constant_per_s": {"rev-vdW-DF2": [-2.2, 0.4, 2.2], "r²SCAN+rVV10": [-1.7, 0.8, 2.5], "optB88-vdW": [-1.7, 0.8, 2.5], "RPBE": [-2.5, 0.1, 2.0], "range": [0.8, 0.7, 0.5], "range_without_RPBE": [0.5, 0.4, 0.3]}}, "backward": {"rev-vdW-DF2_zero_point_change_to_the_top_eV": -0.01, "rev-vdW-DF2_prefactor_over_the_top_at_300_°C_per_s": "2.9e+12", "log10_rate_constant_per_s": {"rev-vdW-DF2": [3.4, 5.0, 6.1], "r²SCAN+rVV10": [2.9, 4.6, 5.7], "optB88-vdW": [3.4, 5.0, 6.1], "RPBE": [2.3, 4.1, 5.3], "range": [1.1, 0.9, 0.8], "range_without_RPBE": [0.5, 0.4, 0.4]}}}, "in_rev-vdW-DF2": {"apart": {"TiF3*": "Ti to 1 N and 4 Ti; F to 1 Ti (×3)", "TiF2*": "Ti to 1 N and 4 Ti; F to 1 Ti (×2)", "F*": "F to 1 Ti"}, "along_the_path": {"before": {"eV_against_the_top_on_the_structures_mesh": -1.42, "parting_Ti1–F4_Å": 1.88, "bonded": "Ti to 1 N and 4 Ti; F to 1 Ti (×3)"}, "top": {"eV_against_the_top_on_the_structures_mesh": 0.0, "parting_Ti1–F4_Å": 3.37, "bonded": "Ti to 1 N and 4 Ti; F to 1 Ti (×2); F to 2 Ti"}, "after": {"eV_against_the_top_on_the_structures_mesh": -0.8, "parting_Ti1–F4_Å": 4.75, "bonded": "Ti to 1 N and 4 Ti; F to 1 Ti (×3)"}}, "at_the_top": {"bonds_to_the_slab_Å": {"Ti1–N(s)": [1.85], "Ti1–Ti(s)": [2.89, 2.92, 2.92, 2.94], "F2–Ti(s)": [2.2], "F3–Ti(s)": [2.22], "F4–Ti(s)": [2.12, 2.32]}, "own_bonds_Å": {"Ti1–F2": 1.9, "Ti1–F3": 1.9}, "bader_charge_e": -0.87, "bader_charges_e": {"Ti1": 1.39, "F2": -0.74, "F3": -0.75, "F4": -0.76}, "work_function_eV": {"clean": 3.17, "with_it": 3.82}, "d_band_centre_of_the_bonded_atoms_when_clean_eV": 0.79, "largest_move_of_a_slab_atom_Å": 0.26, "wavenumbers_cm-1": "113i 96 136 148 170 214 226 238 333 353 496 578", "structure_Å": "Ti1 0.00 0.00 1.85; F2 0.40 -1.84 2.10; F3 -0.32 1.85 2.14; F4 3.35 -0.33 1.72; Ti(s) -2.12 -0.41 -0.09; Ti(s) 0.49 -2.14 -0.07; Ti(s) -0.35 2.19 -0.05; Ti(s) 2.29 0.42 0.05; N(s) 0.08 0.02 -0.01; Ti(s) 4.59 -1.18 -0.04"}}, "run_times": ["a search for a fragment's poses with the learned potential PET-MAD (100 atoms): 516 s on 16 vCPUs (Intel Xeon).", "a search for a step's saddles with the learned potential PET-MAD (100 atoms): 1,264 s on 16 vCPUs (Intel Xeon).", "rev-vdW-DF2 search for a saddle and its ends in our DFT code, with the learned potential PET-MAD choosing the steps (100 atoms): 528 s on 16 vCPUs (AMD EPYC).", "rev-vdW-DF2 relaxation of a slab in our DFT code (96 atoms): 72 s on 16 vCPUs (Intel Xeon).", "rev-vdW-DF2 single point on a slab in our DFT code, with a search for lower electronic states, 3 runs (96 to 100 atoms): 50 to 317 s each on 16 vCPUs (AMD EPYC, Intel Xeon).", "r²SCAN+rVV10 single point on a slab in our DFT code, with a search for lower electronic states, 2 runs (96 to 100 atoms): 131 to 176 s each on 16 vCPUs (AMD EPYC).", "optB88-vdW single point on a slab in our DFT code, with a search for lower electronic states, 2 runs (96 to 100 atoms): 52 to 105 s each on 16 vCPUs (AMD EPYC, Intel Xeon).", "RPBE single point on a slab in our DFT code, with a search for lower electronic states, 2 runs (96 to 100 atoms): 47 to 57 s each on 16 vCPUs (Intel Xeon).", "searches for saddles and their ends with a learned potential, and not DFT (100 atoms): 21 s on one shared H100.", "rev-vdW-DF2 force constants of an adsorbate by finite differences in our DFT code (100 atoms): 954 s on 16 vCPUs (Intel Xeon)."]}